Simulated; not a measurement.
{"formula": "LiBS2O8", "space_group": "Pc", "property": "surface energy and band edges", "of": {"face": "(0 1 1)", "terminations": ["half a plane of O, with Li at 0.49 Å, O at 0.75 Å, half a plane of O at 0.91 Å and SO at 1.14 Å beneath it as cut", "half a plane of O, with O at 0.75 Å, half a plane of O at 0.84 Å and O at 0.97 Å beneath it as cut"]}, "method": {"name": "r²SCAN on a slab", "program": "dft"}, "notes": ["The cut isn't flat, but goes round some atoms.", "The cut breaks 4.1 Li–O (1.91 to 1.99 Å) and 2.1 B–O (1.46 Å) bonds per nm², for the two new faces together.", "The slab's two sides differ, so its energy and stress are their means, and any pair of numbers is in the order of the terminations.", "The slab is bare and stoichiometric. A learned potential (PET-OMat) chose its cut.", "The remaining notes are on the crystal's structure and ground state.", "The gap in r²SCAN is typically 20 to 30% too narrow, by our tests."], "caution": "Some of these results are doubtful; see the notes after them.", "structure": {"cell": {"a": 7.663, "b": 9.401, "c": 8.484, "beta": 92.72}, "sites": [["Li", "2a", 0, 0.1244, 0], ["Li", "2a", 0.4849, 0.3319, 0.8343], ["B", "2a", 0.4963, 0.1469, 0.3625], ["B", "2a", 0.9812, 0.3981, 0.4844], ["S", "2a", 0.3356, 0.3768, 0.4791], ["S", "2a", 0.4091, 0.0576, 0.0633], ["S", "2a", 0.8484, 0.1612, 0.345], ["S", "2a", 0.8825, 0.3887, 0.787], ["O", "2a", 0.1537, 0.4283, 0.4249], ["O", "2a", 0.2267, 0.0334, 0.0269], ["O", "2a", 0.337, 0.3234, 0.6378], ["O", "2a", 0.3569, 0.2535, 0.3618], ["O", "2a", 0.447, 0.0417, 0.241], ["O", "2a", 0.4553, 0.4888, 0.4472], ["O", "2a", 0.4813, 0.1877, 0.0062], ["O", "2a", 0.5162, 0.0706, 0.5121], ["O", "2a", 0.6611, 0.2197, 0.3347], ["O", "2a", 0.7122, 0.3375, 0.738], ["O", "2a", 0.8501, 0.0149, 0.3923], ["O", "2a", 0.8539, 0.4764, 0.3837], ["O", "2a", 0.9271, 0.1965, 0.2002], ["O", "2a", 0.9371, 0.2459, 0.4815], ["O", "2a", 0.9779, 0.4489, 0.647], ["O", "2a", 0.9967, 0.2917, 0.8718]], "relaxed_in": "r²SCAN", "starting_structure": "a calculated one from the Materials Project", "slab": {"atoms": 144, "thickness_A": 18.9, "surface_cell": {"a": 7.66, "b": 12.66, "gamma": 91.8}}}, "values": {"mean_surface_energy_J_per_m2": null, "ionisation_energy_eV": null, "electron_affinity_eV": null}, "ground_state": {"method": "r²SCAN", "program": "dft", "energy_above_hull_meV_per_atom": 0, "magnetic_order": "none"}, "notes_on_the_results": {"notes": ["As cut, the slab has an electric field inside, from a polar cut or from charge that passes between its sides, and it wasn't relaxed. Another termination of this face needn't have one. Such a field tilts a slab's levels, and makes its energy depend on its thickness. So its figures are unreliable, and none is given as a value."], "on_the_method": {"known_error": "None applies, since it gives no value."}}, "run_times": {"this_property": ["The learned potential PET-OMat, first guess at the structure, which DFT may not use (48 atoms): 26 s on 4 vCPUs (AMD EPYC).", "The learned potential PET-OMat, screening and relaxations of candidate slabs, 6 runs: from 15 s (at most 128 atoms) to 14 min (at most 200 atoms, 7 faces) on 16 vCPUs (AMD EPYC), summing to 43 min.", "r²SCAN single point, 21 runs: from 13 s (48 atoms, 3×3×3 k-mesh) to 14 min (240 atoms, 24 k-points, cell with vacuum) on 16 vCPUs, summing to 46 min.", "r²SCAN relaxation in a fixed cell, 6 runs (cell with vacuum): from 53 s (96 atoms, 6 k-points, 9 steps) to 5.8 min (240 atoms, 3 k-points, 15 steps) on 16 vCPUs (AMD EPYC), summing to 15 min.", "r²SCAN single point with band energies, 4 runs: from 19 s (48 atoms, 16 k-points, bands at 1 k-point) to 5.8 min (240 atoms, 6 k-points, bands at 11 k-points, cell with vacuum) on 16 vCPUs (AMD EPYC), summing to 12 min.", "r²SCAN single point with band energies (48 atoms, 12 k-points, bands at 1 k-point): 32 s on 4 vCPUs (AMD EPYC).", "HSE06 single point with band energies (48 atoms, 12 k-points, bands at 1 k-point): 55 s on 16 vCPUs (Intel Xeon).", "HSE06 single point, 3 runs (cell with vacuum): from 57 s (96 atoms, 4 k-points) to 3.0 min (144 atoms, 2 k-points) on 16 vCPUs (AMD EPYC), summing to 5.8 min.", "Together these used 33 vCPU-hours.", "These runs were for 4 cuts of its faces together."]}}